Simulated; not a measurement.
{"step": "HCHO* → CH2* + O*", "face": "γ-TiAl(110)", "about": "Part of a network of reactions for the thermal atomic layer deposition of TiAl on itself. The slab was cut from the crystal at rev-vdW-DF2's lattice (a = 2.808, c = 4.064 Å), and is 8.4 Å thick, with its lowest 57% of atoms held and Al outermost. Its indices are those of the usual four-atom cell, whose a is √2 times that one. In rev-vdW-DF2 it had the lowest surface energy, by only 1 to 3%, of 8 endings of 5 low-index faces that aren't polar, each in its smallest cell, at chemical potentials midway between those of the film's equilibria with its two neighbouring solids. In rev-vdW-DF2's tests of this slab with Cl, CO and an adatom, a finer k-mesh than the energies' moved an energy of adsorption by up to 0.02 eV (1.3%), a wider cell (where the site was the same) by 0.02 eV (1.4%), and more held layers by 0.09 eV (6.0%), where the percentages are of those energies' mean size. The film is taken to be this form of the crystal, though it may grow in another, or be amorphous. The clean slab has no moment in rev-vdW-DF2, but r²SCAN+rVV10 has a magnetic state that is 5 meV an atom lower, which isn't used.", "method": "Plane-wave PAW DFT in our DFT code. rev-vdW-DF2 made the structures and vibrations, from starts that learned potentials proposed, and r²SCAN+rVV10, optB88-vdW and RPBE are single points on those structures. optB88-vdW is close kin to rev-vdW-DF2, so their agreement shows little, and RPBE has no dispersion, so it binds large fragments too weakly. A star marks what is adsorbed. Each fragment is alone in its cell on a clean face, where a film that grows is crowded and rough. Energies are electronic, with no zero-point energy unless they say so. The slab is Al48Ti36, with its lowest 48 atoms held, in a cell of 1.37 nm² by 25 Å, with a dipole correction. Its k-mesh is 2×2 shifted for structures and 3×3 for energies, which are extrapolated from a Gaussian smearing of 0.2 eV. Each energy had a search for lower electronic states. rev-vdW-DF2's also tested for a magnet, and the other methods have spin only where it found one. Wavenumbers are with the slab held still, so by the reduced mass the stretch of a bond to one of its atoms is too low, by up to about half where that atom is much the lighter. Reactants and products are each at their lowest found, and apart, from runs that aren't among those timed here. Free molecules and solids were relaxed in rev-vdW-DF2 too, in cells and meshes of their own, and each method has one cutoff for them and the slab. Atoms count as bonded within 1.22 times the sum of their covalent radii plus 0.1 Å, and hollows of different stacking aren't told apart.", "search": "The learned potential PET-MAD began 18 scans and 40 guesses with the bonds half made, and refined the lowest, which it also tried at 24 other places. Another learned potential climbed from 32 copies of the lowest tops. DFT tried 4 of the lowest paths, and a lower one may exist. Moves between sites and conformers are taken to be faster than the step. One calculator jumped between all these structures, which is the likely cause of any warning on its trajectory's energy.", "known_errors": ["Against 15 barriers of small molecules on Ru, Rh, Ir and NiAl, derived from measurements (three are those of functionals that match molecular beams, one of them RPBE), the mean absolute error was 0.41 eV (46% of the mean size) in rev-vdW-DF2, 0.50 (55%) in r²SCAN+rVV10, 0.35 (39%) in optB88-vdW and 0.16 (18%) in RPBE. On average rev-vdW-DF2 put the 7 from the gas 0.56 eV (77%) too low, the 5 splittings on the surface 0.29 eV (31%) too low and the 3 recombinations 0.28 eV (22%) too high. In rev-vdW-DF2, 29 differences between them of over 0.2 eV (0.87 on average) were 58% off, and 86% had the right sign. So rev-vdW-DF2 missed our pass mark (0.2 eV and 25%, with differences under 50% off and 85% right in sign). RPBE met it. Trends between faces are barely tested. No measured case had a halogen, a precursor or a large ligand, or was on Mo or a silicide.", "A random 162 steps were searched again on PET-MAD alone, about three times as hard and from another seed. In rev-vdW-DF2 its top was over 0.1 eV lower (about 14% of a typical barrier) in 24, and that much higher in 11. Only 10 of the lower ones were converged saddles that lead to the products, and those were at most 0.5 eV lower.", "As a test of the program alone, VASP made r²SCAN+rVV10 single points on the same structures for 1099 steps of smaller fragments without spin. Its barriers differed from our DFT code's by a mean 0.004 eV (0.6% of their mean size), and by at most 0.03."], "outcome": "The top is a saddle that was converged on DFT's forces, with a negative curvature along its mode. DFT relaxations from its two sides gave the structures before and after it. Those could stop at 0.05 eV/Å, so either may be a shelf and no true minimum.", "top_above_the_reactants_eV": {"rev-vdW-DF2": 0.68, "r²SCAN+rVV10": 0.74, "optB88-vdW": 0.62, "RPBE": 0.58, "range": "0.16 eV, 24% of their mean size (0.12 eV without RPBE)"}, "top_above_the_free_molecule_eV": {"rev-vdW-DF2": -1.47, "r²SCAN+rVV10": -1.53, "optB88-vdW": -1.63, "RPBE": -0.66, "range": "0.97 eV, 73% of their mean size (0.16 eV without RPBE)", "signs": "agree"}, "reaction_energy_eV": {"rev-vdW-DF2": -1.75, "r²SCAN+rVV10": -1.89, "optB88-vdW": -1.73, "RPBE": -1.6, "range": "0.29 eV, 17% of their mean size (0.16 eV without RPBE)", "signs": "agree"}, "rates": {"about": "By transition-state theory, at kT/h over the highest in free energy of the top and the two sides, with no tunnelling, diffusion or count of equivalent paths. Where two fragments meet, a constant is per site, and is to be multiplied by both coverages. The adsorbate's atoms vibrate harmonically on a rigid slab, with imaginary modes and those under 50 cm⁻¹ raised to that, which understates the entropy of what is loosely bound.", "°C": [200, 300, 400], "forward": {"rev-vdW-DF2_zero_point_change_to_the_top_eV": -0.12, "rev-vdW-DF2_prefactor_over_the_top_at_300_°C_per_s": "2.1e+13", "log10_rate_constant_per_s": {"rev-vdW-DF2": [7.2, 8.4, 9.2], "r²SCAN+rVV10": [6.5, 7.8, 8.7], "optB88-vdW": [7.9, 8.9, 9.7], "RPBE": [8.3, 9.2, 9.9], "range": [1.8, 1.4, 1.2], "range_without_RPBE": [1.4, 1.1, 1.0]}}, "backward": {"rev-vdW-DF2_zero_point_change_to_the_top_eV": -0.01, "rev-vdW-DF2_prefactor_over_the_top_at_300_°C_per_s": "1.6e+13", "log10_rate_constant_per_s": {"rev-vdW-DF2": [-12.7, -8.1, -4.9], "r²SCAN+rVV10": [-14.9, -9.9, -6.4], "optB88-vdW": [-11.8, -7.4, -4.3], "RPBE": [-10.0, -5.9, -3.1], "range": [4.9, 4.0, 3.3], "range_without_RPBE": [3.1, 2.5, 2.1]}}, "from_the_gas": {"about": "Of an ideal gas that is trapped at every collision, and then either leaves or takes this step, on 15 sites a nm².", "collisions_per_site_and_s_at_10_Pa": [15000.0, 13000.0, 12000.0], "log10_chance_per_collision": {"rev-vdW-DF2": [0.0, 0.0, 0.0], "r²SCAN+rVV10": [0.0, 0.0, 0.0], "optB88-vdW": [0.0, 0.0, 0.0], "RPBE": [0.0, 0.0, 0.0], "range": [0.0, 0.0, 0.0], "range_without_RPBE": [0.0, 0.0, 0.0]}}}, "in_rev-vdW-DF2": {"apart": {"HCHO*": "C to 1 Al; O to 1 Al and 2 Ti", "CH2*": "C to 2 Al and 2 Ti; H to 1 Ti", "O*": "O to 2 Al and 2 Ti"}, "along_the_path": {"before": {"eV_against_the_top_on_the_structures_mesh": -0.71, "parting_C1–O4_Å": 1.49, "bonded": "C to 1 Al; O to 1 Al and 2 Ti"}, "top": {"eV_against_the_top_on_the_structures_mesh": 0.0, "parting_C1–O4_Å": 2.17, "bonded": "C to 1 Al; O to 1 Al and 2 Ti"}, "after": {"eV_against_the_top_on_the_structures_mesh": -2.17, "parting_C1–O4_Å": 3.16, "bonded": "C to 2 Al; O to 1 Al and 2 Ti"}}, "at_the_top": {"bonds_to_the_slab_Å": {"C1–Al(s)": [1.97], "O4–Al(s)": [1.87], "O4–Ti(s)": [1.99, 1.99]}, "own_bonds_Å": {"C1–H2": 1.1, "C1–H3": 1.1}, "bader_charge_e": -2.01, "bader_charges_e": {"C1": -0.66, "H2": 0.02, "H3": 0.02, "O4": -1.39}, "work_function_eV": {"clean": 4.29, "with_it": 4.23}, "d_band_centre_of_the_bonded_atoms_when_clean_eV": 1.13, "moment_of_the_cell_μB": 0.43, "largest_move_of_a_slab_atom_Å": 0.56, "wavenumbers_cm-1": "318i 135 264 336 395 398 498 608 804 1336 2965 3053", "structure_Å": "C1 0.00 0.00 1.75; H2 -0.39 0.91 2.23; H3 -0.40 -0.91 2.21; O4 -1.35 0.01 0.05; Al(s) 1.42 0.00 0.38; Ti(s) -1.00 1.43 -1.29; Ti(s) -1.00 -1.41 -1.29; Al(s) -3.22 0.01 0.10"}}, "notes": ["The top's structure and vibrations were found without spin. Its single point has spin, which lowers it by 0.04 eV in rev-vdW-DF2.", "No barrier was sought between the gas and its adsorbed state."], "doubts": ["Some of these results are doubtful; see the notes after them."], "notes_on_the_results": {"doubts": ["The top has a force of 0.45 eV/Å in the run that gave its energy.", "The top has a moment, but r²SCAN+rVV10 would make the whole slab a magnet. So that method ran without spin, and its energy includes rev-vdW-DF2's change with spin, of -0.04 eV.", "The top has a moment in RPBE that differs from rev-vdW-DF2's by over 2 μB, so that energy may include the slab's own magnetism."]}, "run_times": ["a search for a fragment's poses with the learned potential PET-MAD (88 atoms): 173 s on 16 vCPUs (AMD EPYC).", "a search for a step's saddles with the learned potential PET-MAD (88 atoms): 983 s on 16 vCPUs (AMD EPYC).", "rev-vdW-DF2 search for a saddle and its ends in our DFT code, with the learned potential PET-MAD choosing the steps, 2 runs (88 atoms): 582 to 862 s each on 16 vCPUs (AMD EPYC).", "rev-vdW-DF2 relaxation of a slab in our DFT code (84 atoms): 24 s on 16 vCPUs (AMD EPYC).", "rev-vdW-DF2 single point on a slab in our DFT code, with a search for lower electronic states, 4 runs (84 to 88 atoms): 22 to 596 s each on 16 vCPUs (AMD EPYC, Intel Xeon).", "r²SCAN+rVV10 single point on a slab in our DFT code, with a search for lower electronic states, 2 runs (84 to 88 atoms): 85 to 144 s each on 16 vCPUs (AMD EPYC).", "optB88-vdW single point on a slab in our DFT code, with a search for lower electronic states, 2 runs (84 to 88 atoms): 35 to 479 s each on 16 vCPUs (AMD EPYC, Intel Xeon).", "RPBE single point on a slab in our DFT code, with a search for lower electronic states, 2 runs (84 to 88 atoms): 26 to 1,683 s each on 16 vCPUs (AMD EPYC, Intel Xeon).", "searches for saddles and their ends with a learned potential, and not DFT (88 atoms): 19 s on one shared H100.", "rev-vdW-DF2 force constants of an adsorbate by finite differences in our DFT code (88 atoms): 282 s on 16 vCPUs (AMD EPYC)."]}